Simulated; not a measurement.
{"formula": "Ti4AuC3", "space_group": "P6_3/mmc", "property": "relaxed structure and formation energy", "method": {"name": "r²SCAN", "program": "dft", "known_error": "On alloys and other crystals with few anions or none in our tests, it missed measured formation enthalpies by 0.05 eV per atom and volumes by 1.5% on average. Its competing phases and elements may have used any of our builds. Put on one zero, their energies agreed within 0.13 meV per atom in nine of ten, but about one magnetic run in fifty ended in another state."}, "notes": ["A learned potential took the relaxation's first steps, and DFT finished it. No distortion of lower symmetry was looked for, except any that an order of spins or orbitals brings, so the crystal may be unstable against one.", "The values with spin–orbit coupling rest on a further run, with no atom moved. All the others leave it out.", "The hull is built from a list of measured and predicted phases of these elements, in the same method. Most of those were relaxed by a learned potential and then loosely by DFT, which in a few left the potential's cell as it was.", "In our tests the cohesive energies of 22 transition metals missed by 0.4 eV per atom on average, and a compound carries its elements' errors in proportion.", "The states at the Fermi level are averaged over about 0.1 eV.", "A label such as Ti1 counts that element's sites, in the structure's order.", "The formation energy is relative to ω-Ti (lower in r²SCAN than its usual form), fcc Au and graphite.", "Our list of phases has no other structure of this formula, so none was compared."], "structure": {"cell": {"a": 3.077, "c": 23.481}, "sites": [["Ti", "4e", 0, 0, 0.1541], ["Ti", "4f", "1/3", "2/3", 0.0512], ["Au", "2c", "1/3", "2/3", 0.25], ["C", "2a", 0, 0, 0], ["C", "4f", "1/3", "2/3", 0.6086]], "relaxed_in": "r²SCAN", "before_relaxation": {"source": "a calculated one from the Open Quantum Materials Database", "space_group": "P6_3/mmc", "cell": {"a": 3.085, "c": 23.569}, "sites": [["Ti", "4e", 0, 0, 0.1536], ["Ti", "4f", "1/3", "2/3", 0.0511], ["Au", "2c", "1/3", "2/3", 0.25], ["C", "2a", 0, 0, 0], ["C", "4f", "1/3", "2/3", 0.608]]}}, "values": {"formation_energy_eV_per_atom": -0.887, "energy_above_hull_meV_per_atom": 4, "cohesive_energy_eV_per_atom": 6.51, "band_gap_eV": 0.0, "states_at_fermi_level_per_eV_per_atom": 0.42, "unenhanced_sommerfeld_coefficient_mJ_per_K2_per_mol_of_atoms": 1.0, "density_g_per_cm3": 7.32, "volume_Å3_per_atom": 12.04, "magnetic_order": "none", "formation_energy_with_spin_orbit_eV_per_atom": -0.895, "band_gap_with_spin_orbit_eV": 0.0, "states_at_fermi_level_with_spin_orbit_per_eV_per_atom": 0.36, "dimensions_of_bonding": 3, "is_polar": false, "nearest_neighbours_Å": {"Ti–C": 2.07, "Ti–Au": 2.87}, "neighbours": {"Ti1": "3 C at 2.07 Å, 3 Au at 2.87 Å and 9 Ti (3 at 3.00 and 6 at 3.08 Å)", "Ti2": "6 C (3 at 2.15 and 3 at 2.23 Å) and 12 Ti (3 at 2.99, 3 at 3.00 and 6 at 3.08 Å) [TiC₆ octahedron]", "Au": "6 Ti at 2.87 Å and 6 Au at 3.08 Å [anticuboctahedron]", "C1": "6 Ti at 2.15 Å", "C2": "6 Ti (3 at 2.07 and 3 at 2.23 Å)"}, "lowest_mixture_of_other_formulas": [{"formula": "Ti6C5", "space_group": "C2/m", "share_of_atoms": 0.688, "formation_energy_eV_per_atom": -0.984, "structure_is_from": "Alexandria"}, {"formula": "TiAu2", "space_group": "Cmcm", "share_of_atoms": 0.188, "formation_energy_eV_per_atom": -0.489, "structure_is_from": "our own calculations"}, {"formula": "TiC", "space_group": "Fm-3m", "share_of_atoms": 0.125, "formation_energy_eV_per_atom": -0.98, "structure_is_from": "the Materials Project"}], "energy_above_that_mixture_meV_per_atom": 4}, "notes_on_the_results": {"notes": ["Through its 3 C, Ti1 shares edges with 3 Ti, and corners with 9 Ti (Ti–C–Ti 96 to 174°). Through its 6 C, Ti2 shares edges with 12 Ti, and corners with 6 Ti (Ti–C–Ti 174 to 180°). That count leaves out Au.", "No lower state came from starting with parallel or opposed spins."]}, "run_times": {"relaxation_and_ground_state": ["The learned potential PET-MAD, first guess at the structure, which DFT may not use (16 atoms): 16 s on 4 vCPUs (AMD EPYC).", "r²SCAN single point, 8 runs (16 atoms): from 13 s (64 k-points, spin-polarised) to 34 s (288 k-points, spin-polarised, light settings) on 4 vCPUs (AMD EPYC), summing to 3.1 min.", "r²SCAN single point, 4 runs (spin-polarised, light settings): from 10 s (16 atoms, 288 k-points) to 43 s (32 atoms, 144 k-points) on 16 vCPUs (AMD EPYC), summing to 2.1 min.", "r²SCAN relaxation (16 atoms, 288 k-points, 6 steps): 11 s on 16 vCPUs (AMD EPYC).", "r²SCAN single point with band energies (16 atoms, 338 k-points, bands at 116 k-points): 12 s on 16 vCPUs (AMD EPYC).", "r²SCAN single point with density of states (16 atoms, 200 k-points, 1,600-point k-mesh for the density of states): 11 s on 16 vCPUs (AMD EPYC).", "r²SCAN+SOC single point with density of states (16 atoms, 200 k-points, 1,600-point k-mesh for the density of states): 35 s on 16 vCPUs (AMD EPYC).", "Together these used 65 vCPU-minutes."]}}